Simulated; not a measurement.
{"formula": "BiScO4", "space_group": "P2/c", "property": "surface energy and band edges", "of": {"face": "(0 0 1)", "termination": "half a plane of O, with half a plane of O at 0.82 Å and BiSc at 1.75 Å beneath it as cut"}, "method": {"name": "r²SCAN on a slab, with HSE06 for the band edges that are marked so", "program": "dft", "known_error": "In our tests on ten faces, ionisation energies were on average 0.4 eV off in HSE06 and 0.8 in r²SCAN, and up to 1.1 and 1.7 too low (MgO), and seven faces' affinities 0.3 and 0.4 eV off on average, and up to 0.9 and 1.2; the surface energy is untested."}, "notes": ["The band edges are the crystal's own, and leave out the face's states in the gap.", "The cut isn't flat, but goes round some atoms.", "The cut breaks 14.1 Bi–O (2.05 to 2.12 Å) and 7.0 Sc–O (2.13 Å) bonds per nm², for the two new faces together.", "The slab is bare and stoichiometric. A learned potential (PET-OMat) chose its cut and starting positions, from which r²SCAN relaxed it, with its middle held. A reconstruction may have been missed.", "The remaining notes are on the crystal's structure and ground state.", "The gap in r²SCAN is typically 20 to 30% too narrow, by our tests."], "caution": "Some of these results are doubtful; see the notes after them.", "structure": {"cell": {"a": 4.903, "b": 5.804, "c": 5.324, "beta": 91.31}, "sites": [["Bi", "2e", 0, 0.1751, 0.25], ["Sc", "2f", 0.5, 0.6643, 0.25], ["O", "4g", 0.2291, 0.1057, 0.9253], ["O", "4g", 0.2723, 0.3964, 0.4205]], "relaxed_in": "r²SCAN", "starting_structure": "a calculated one from the Open Quantum Materials Database", "slab": {"atoms": 36, "thickness_A": 16.0, "surface_cell": {"a": 4.9, "b": 5.8, "gamma": 90.0}}}, "values": {"surface_energy_J_per_m2": 1.1, "ionisation_energy_eV": 7.5, "electron_affinity_eV": 5.94, "ionisation_energy_hse06_eV": 8.34, "electron_affinity_hse06_eV": 5.75, "gap_at_face_eV": 0.68, "filled_surface_states_above_valence_top_eV": 0.88, "tensile_surface_stress_averaged_over_directions_N_per_m": -1.5, "outer_atoms_move_out_from_slab_middle_A": {"O": -1.38}}, "ground_state": {"method": "r²SCAN", "program": "dft", "energy_above_hull_meV_per_atom": 23, "magnetic_order": "none"}, "notes_on_the_results": {"notes": ["Relaxing forms new O–O bonds of 1.48 Å.", "It moves O atoms by up to 2.2 Å, so the values are of a face that has rearranged, and may no longer end as it was cut.", "The values leave out spin–orbit coupling, which takes the crystal's gap from 1.56 to 1.60 eV, and can move both band edges."]}, "run_times": {"this_property": ["The learned potential PET-OMat, first guess at the structure, which DFT may not use (12 atoms): 7 s on 4 vCPUs (AMD EPYC).", "The learned potential PET-OMat, screening and relaxations of candidate slabs, 3 runs (at most 128 atoms): from 86 s (1 face) to 7.7 min (13 faces) on 16 vCPUs (AMD EPYC), summing to 11 min.", "r²SCAN relaxation in a fixed cell (96 atoms, 6 k-points, cell with vacuum, 15 steps): 8 s on one H100 GPU.", "r²SCAN relaxation in a fixed cell, 2 runs (cell with vacuum): 13 s (24 atoms, 16 k-points, 5 steps) and 2.7 min (96 atoms, 18 k-points, 9 steps) on 16 vCPUs (AMD EPYC).", "r²SCAN single point (96 atoms, 32 k-points, cell with vacuum): 7 s on one H100 GPU.", "r²SCAN single point (24 atoms, 672 k-points): 52 s on 16 vCPUs (AMD EPYC).", "r²SCAN single point, 2 runs: 12 s (24 atoms, 20 k-points, cell with vacuum) and 15 s (12 atoms, 100 k-points) on 4 vCPUs.", "r²SCAN relaxation in a fixed cell, 6 runs (cell with vacuum): from 12 s (24 atoms, 16 k-points, 5 steps) to 12 min (144 atoms, 18 k-points, 10 steps) on 16 vCPUs, summing to 14 min.", "r²SCAN single point, 6 runs (cell with vacuum): from 15 s (36 atoms, 20 k-points) to 9.2 min (144 atoms, 32 k-points) on 16 vCPUs (Intel Xeon), summing to 11 min.", "r²SCAN single point, 6 runs: from 8 s (12 atoms, 210 k-points) to 50 s (24 atoms, 20 k-points, cell with vacuum) on 4 vCPUs, summing to 2.6 min.", "r²SCAN single point with band energies, 4 runs (cell with vacuum): from 44 s (36 atoms, 20 k-points, bands at 38 k-points) to 10 min (144 atoms, 32 k-points, bands at 17 k-points) on 16 vCPUs (Intel Xeon), summing to 13 min.", "r²SCAN single point with band energies (12 atoms, 60 k-points, bands at 1 k-point): 17 s on 4 vCPUs (Intel Xeon).", "HSE06 single point with band energies (12 atoms, 60 k-points, bands at 2 k-points): 19 s on 16 vCPUs (Intel Xeon).", "HSE06 single point, 4 runs (cell with vacuum): from 34 s (24 atoms, 9 k-points) to 32 min (96 atoms, 6 k-points) on 16 vCPUs (Intel Xeon), summing to 34 min.", "r²SCAN single point with band energies (12 atoms, 54 k-points, bands at 1 k-point): 12 s on 4 vCPUs (Intel Xeon Platinum 8259CL).", "Together these used 23 vCPU-hours and 15 s of an H100.", "These runs were for 4 cuts of its faces together."]}}